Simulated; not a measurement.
{"formula": "Cu2HgI3Cl", "space_group": "Cm", "property": "effective masses", "method": {"name": "r²SCAN+rVV10 without spin–orbit coupling or phonons, as the bare bands' conductivity masses, averaged over each edge's carriers at 300 K", "program": "The DFT code and BoltzTraP2 26.3.1"}, "notes": ["A carrier's mass is the harmonic mean over directions.", "The distance to the next band is the least at one k-point, among the states within 0.1 eV of the edge.", "Spin–orbit coupling on its heavy atoms can change the masses markedly.", "The remaining notes are on the crystal's structure and ground state.", "r²SCAN binds monovalent Cu in halides too weakly against divalent Cu and the metal, by 0.3 to 0.5 eV for each Cu atom in our tests against measurement. So it makes the real CuCl, CuBr and CuI unstable, and halides with less Cu too stable.", "r²SCAN+rVV10 puts Cu's and Ag's filled d levels too high, so such a compound's gap is typically 1 to 2 eV too narrow, and can close."], "caution": "Some of these results are doubtful; see the notes after them.", "values": {"electron_mass_mₑ": 0.26, "electron_masses_by_direction_mₑ": {"along b": 0.2, "at 19° from [10−1]": 0.21, "at 2° from [101]": 0.61}, "electron_density_of_states_mass_mₑ": 0.35, "effective_density_of_conduction_states_at_300_K_per_cm3": 5.1e+18, "conduction_bottom_at": "Γ", "distance_to_the_next_conduction_band_eV": 2.13, "hole_mass_mₑ": 1.3, "hole_masses_by_direction_mₑ": {"along b": 0.79, "at 25° from the normal to the ab plane": 1.4, "at 11° from [10−1]": 2.6}, "hole_density_of_states_mass_mₑ": 2.0, "effective_density_of_valence_states_at_300_K_per_cm3": 7.2e+19, "valence_top_at": "Γ", "distance_to_the_next_valence_band_eV": 0.01}, "structure": {"cell": {"a": 8.296, "b": 8.268, "c": 6.204, "beta": 94.38}, "sites": [["Cu", "4b", 0, 0.2286, 0], ["Hg", "2a", 0.2786, 0, 0.4936], ["I", "2a", 0.525, 0, 0.2184], ["I", "4b", 0.2334, 0.271, 0.751], ["Cl", "2a", 1.0072, 0, 0.2104]], "relaxed_in": "r²SCAN+rVV10", "starting_structure": "a calculated one from the Open Quantum Materials Database"}, "ground_state": {"method": "r²SCAN+rVV10", "program": "dft", "energy_above_hull_meV_per_atom": 33, "magnetic_order": "none"}, "notes_on_the_results": {"notes": ["The gap of these bands, 0.57 eV, is well under HSE06's with spin–orbit coupling, 1.31, so a light band's mass is probably too light."], "on_the_method": {"known_error": "These bands' gap is far from HSE06's, which our tests don't cover, and a light band's mass can then be off by a factor of two or more."}}, "run_times": {"this_property": ["r²SCAN+rVV10 single point with band energies, 5 runs (7 atoms, 128 k-points): from 10 s (bands at 320 k-points) to 33 s (bands at 266 k-points) on 16 vCPUs, summing to 1.8 min.", "BoltzTraP2, band interpolation and Boltzmann transport (7 atoms, 4 bands, 593 irreducible k-points): 5 s on 4 vCPUs (Intel Xeon).", "Together these used 30 vCPU-minutes."]}}